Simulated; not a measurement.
{"formula": "Mg2CuAu9", "space_group": "P4/mmm", "property": "optical response and colour of a metal", "method": {"name": "r²SCAN", "program": "dft", "known_error": "In our tests on 21 metals, its reflectance near 633 nm missed the measured one by 4 percentage points in the median, but by 19 to 28 in copper, TiN and AuAl₂, and in an earlier test by 38 in VN."}, "notes": ["The spectrum is that of independent particles, without local fields or spin–orbit coupling. The free electrons' damping isn't calculated, but taken as 0.1 eV. The transitions between bands are smeared by 0.1 eV, and their lifetimes, which would smooth peaks and dips, are left out.", "A reflectance is a flat surface's at normal incidence, and the colour is that of its mirror reflection in daylight. They and ε are means over polarisations. The film is free-standing and has that mean ε, and the sunlight is AM1.5G. The sphere is far smaller than the wavelength, and a value for a range is a mean over photon energy. The dip is the lowest clear local minimum from 390 to 750 nm, and its place is only rough.", "r²SCAN puts the filled d bands of Au too high, so any transitions from them begin too low, in a true metal by some tenths of an eV.", "The lowest plasmon is taken as the first energy at which ε₁ rises through zero with an ε₂ under 2, or under 5 if that zero is sharp."], "structure": {"cell": {"a": 4.07, "c": 12.231}, "sites": [["Mg", "2g", 0, 0, 0.3291], ["Cu", "1a", 0, 0, 0], ["Au", "1c", 0.5, 0.5, 0], ["Au", "2e", 0, 0.5, 0.5], ["Au", "2h", 0.5, 0.5, 0.3304], ["Au", "4i", 0, 0.5, 0.1616]], "relaxed_in": "r²SCAN", "starting_structure": "a calculated one from the Alexandria database"}, "values": {"unscreened_plasma_energy_of_free_electrons_eV": 7.54, "polarisation_of_plasmon_and_onset": "none, as they are those of the mean ε", "lowest_plasmon_eV": null, "interband_onset_eV": null, "reflectance_percent": {"450 nm": 50, "550 nm": 55, "633 nm": 84, "650 nm": 86}, "permittivity_at_633_nm": {"ε1": -11, "ε2": 4.0}, "dip_in_reflectance": {"wavelength_nm": 510, "reflectance_percent": 46}, "interband_ε2": {"0.5 eV": 93, "0.75 eV": 31, "1 eV": 13, "1.25 eV": 7.3, "1.5 eV": 4.8, "2 eV": 3.4, "3 eV": 10, "5 eV": 4.5}, "plasmonic_quality_−ε1/ε2_at_633_nm": 2.8, "colour_CIELAB": {"L*": 82, "a*": 17, "b*": 10, "C*": 19}, "sunlight_absorbed_by_an_opaque_piece_percent": 21, "daylight_through_a_10_nm_film_percent": 50, "width_of_hyperbolic_range_eV": 0.0, "absorption_of_a_small_sphere_in_water_um2_per_um3": {"400 to 700 nm": 26, "700 to 1350 nm": 1.3}, "mean_interband_ε2_from_800_to_2500_nm": 23}, "ground_state": {"method": "r²SCAN", "program": "dft", "energy_above_hull_meV_per_atom": 19, "magnetic_order": "none"}, "notes_on_the_results": {"notes": ["The mean ε₁ first rises through zero at 6.37 eV, but with an ε₂ of 3.6 that is too damped to count as a plasmon. With such a loss a zero counts only if its width is under a fifth of its energy, and this one's width is more than that energy. The mean ε has no plasmon up to 23 eV.", "Up to 8 eV, the mean ε₂ of the transitions between bands has a local peak of 11 at 2.9 eV. It is already over 1 at 0.3 eV, the lowest energy that is looked at, so no onset is given.", "Between 0.5 and 5 eV, a small sphere of it in water absorbs with its most prominent peak at 2.23 eV, where its cross-section for each volume is 39 μm² per μm³ and ε is −4.8 + 5.5i. By 5 eV that cross-section has risen further, to 88. The sphere's plasmon needs ε₁ near −3.5 and a small ε₂."]}, "run_times": {"this_property": ["r²SCAN single point with independent-particle optics (12 atoms, 288 k-points, 171 bands, k·p interpolation between the k-points): 1.8 min on 4 vCPUs (AMD EPYC)."]}}